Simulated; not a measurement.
{"formula": "Sc2Mn4Cu3C3", "space_group": "C2/c", "property": "orbital make-up of the electronic states", "method": {"name": "r²SCAN, with Löwdin's projections of the states", "program": "our DFT code", "known_error": "In our tests on 61 crystals, our DFT code and VASP agreed within 0.05 eV on a centre and 1 point on a share nine times in ten, but another choice of orbitals often changes a share by 10 to 60% of itself, and typically moves a centre by 0.1 eV, or by 0.3 for an early metal's d and 0.7 for a metal's p."}, "notes": ["Our DFT code projects the states on free atoms' orbitals, made orthogonal by Löwdin's method, and our own script averages over energy, so counts and shares are approximate.", "A shell's centre is the mean energy of the middle 80% of its filled states, over all its element's atoms, and its marks are the means around their 10% and 90% points. Its count includes its share of the bonds, so a formally empty shell has one too.", "Energies are from the Fermi level, and states are counted down to −12 eV, or −17 for Sc 3d and C 2p. A shell may have gaps between its marks, so its centre is a mean and needn't be a level. Weight in a distant band can pull a mark far out, and the centre too.", "Densities of states are of both spins, and are converged to about 5%, except beside narrow peaks and in dips. Those at the Fermi level are averaged over about 0.1 eV, so beside a steep edge they take in its tail.", "The rest of the states lies in shells that aren't named, such as most elements' outer s, or in no orbital, as between the atoms. Most metals' empty p shells aren't projected on, so their neighbours' counts and shares take in part of that weight.", "The d shell of Sc is wide enough to take in part of the neighbours' states, so its weight in the filled states and at the Fermi level can be too high.", "The remaining notes are on the crystal's structure and ground state.", "r²SCAN can give a metal moments that are too large, or that the real one lacks, and can choose the wrong order."], "values": {"filled_shells": {"Sc 3d": {"electrons_per_atom": 1.9, "centre_eV": -2.85, "lower_mark_eV": -7.7, "upper_mark_eV": -0.4}, "Mn 3d": {"electrons_per_atom": 5.7, "centre_eV": -2.8, "lower_mark_eV": -5.4, "upper_mark_eV": -0.7}, "Cu 3d": {"electrons_per_atom": 9.7, "centre_eV": -3.14, "lower_mark_eV": -4.1, "upper_mark_eV": -2.0}, "C 2p": {"electrons_per_atom": 3.4, "centre_eV": -4.51, "lower_mark_eV": -6.3, "upper_mark_eV": -1.8}}, "states_at_the_fermi_level_per_eV_per_atom": 0.49, "mean_states_per_eV_per_atom_in_ranges_from_the_fermi_level": {"−1.5 to 0 eV": 0.62, "−0.3 to 0 eV": 0.47, "0 to 0.3 eV": 0.57, "0 to 1.5 eV": 0.63}, "shares_at_the_fermi_level_percent": {"Mn 3d": 50, "Sc 3d": 19, "Cu 3d": 7, "C 2p": 5, "the rest": 18}, "states_at_the_fermi_level_per_eV_per_atom_of_its_element": {"Sc 3d": 0.57, "Mn 3d": 0.74, "Cu 3d": 0.15, "C 2p": 0.1}}, "structure": {"cell": {"a": 8.824, "b": 5.107, "c": 12.861, "beta": 103.69}, "sites": [["Sc", "8f", 0.0406, 0.0804, 0.883], ["Mn", "8f", 0.1096, 0.406, 0.0778], ["Mn", "8f", 0.228, 0.4208, 0.4216], ["Cu", "4e", 0, 0.4281, 0.25], ["Cu", "8f", 0.2435, 0.1561, 0.2525], ["C", "4c", 0.25, 0.25, 0], ["C", "8f", 0.0878, 0.2641, 0.5004]], "relaxed_in": "r²SCAN", "starting_structure": "a calculated one from the Open Quantum Materials Database"}, "ground_state": {"method": "r²SCAN", "program": "our DFT code", "energy_above_hull_meV_per_atom": 72, "magnetic_order": "antiferromagnetic"}, "notes_on_the_results": {"notes": ["Within 1.5 eV of the Fermi level the density of states, per eV and atom and averaged over about 0.1 eV, is highest (0.91) at −1.25 eV. Within 1.5 eV of the Fermi level it is lowest (0.42) at −0.40 eV."]}, "run_times": {"this_property": ["Our DFT code, r²SCAN single point with density of states (24 atoms, 8×8×8 k-mesh, 15×15×15 k-mesh for the density of states, spin-polarised): 21 min on 16 vCPUs (AMD EPYC)."]}}